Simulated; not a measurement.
{"formula": "BaYCuFeO5", "space_group": "P4mm", "property": "surface energy and band edges", "of": {"face": "(1 0 0)", "terminations": ["CuFeO3, with BaYO2 at 1.93 Å beneath it as cut", "BaYO2, with CuFeO3 at 1.93 Å beneath it as cut"]}, "method": {"name": "r²SCAN+U (U = 2.5 eV on Fe) on a slab", "program": "dft"}, "notes": ["Those differ slightly, which adds to the error of any difference between the runs, and can by itself fail a check.", "The cut breaks 10.0 Ba–O (2.76 to 2.91 Å), 6.7 Y–O (2.37 to 2.42 Å), 3.3 Cu–O (1.94 Å) and 3.3 Fe–O (2.00 Å) bonds per nm², besides 3.3 Ba–O (3.38 Å) contacts, for the two new faces together.", "The slab's two sides differ, so its energy and stress are their means, and any pair of numbers is in the order of the terminations.", "With a U, the d or f electrons at a face may have several states, and no other was sought.", "The slab is bare and stoichiometric. A learned potential (PET-OMat) chose its cut.", "The remaining notes are on the crystal's structure and ground state.", "r²SCAN+U can choose the wrong magnetic order, or give one to a crystal that really has none."], "caution": "Some of these results are doubtful; see the notes after them.", "structure": {"cell": {"a": 3.859, "c": 7.779}, "sites": [["Ba", "1a", 0, 0, 0], ["Y", "1a", 0, 0, 0.4674], ["Cu", "1b", 0.5, 0.5, 0.2576], ["Fe", "1b", 0.5, 0.5, 0.7111], ["O", "1b", 0.5, 0.5, 0.949], ["O", "2c", 0.5, 0, 0.2803], ["O", "2c", 0.5, 0, 0.644]], "relaxed_in": "r²SCAN+U (U = 2.5 eV on Fe)", "starting_structure": "a calculated one from the Materials Project", "slab": {"atoms": 90, "thickness_A": 19.3, "surface_cell": {"a": 7.72, "b": 8.68, "gamma": 116.4}}}, "values": {"mean_surface_energy_J_per_m2": null, "ionisation_energy_eV": null, "electron_affinity_eV": null}, "ground_state": {"method": "r²SCAN+U", "program": "dft", "energy_above_hull_meV_per_atom": 0, "magnetic_order": "antiferromagnetic"}, "notes_on_the_results": {"notes": ["As cut, the slab seems to have an electric field inside, from a polar cut or from charge that passes between its sides, and it wasn't relaxed. Another termination of this face needn't have one. Such a field tilts a slab's levels, and makes its energy depend on its thickness. So its figures are unreliable, and none is given as a value.", "The remaining notes are on the crystal's structure and ground state.", "The crystal has moments on Cu, which has no U, and in our tests on such compounds the gap in r²SCAN+U was typically a third of HSE06's."], "on_the_method": {"known_error": "None applies, since it gives no value."}}, "run_times": {"this_property": ["The learned potential PET-OMat, first guess at the structure, which DFT may not use (18 atoms): 12 s on 4 vCPUs (AMD EPYC).", "The learned potential PET-OMat, screening and relaxations of candidate slabs, 6 runs: from 53 s (at most 96 atoms, 1 face) to 3.3 min (at most 200 atoms, 4 faces) on 16 vCPUs, summing to 11 min.", "r²SCAN+U single point, 14 runs (spin-polarised): from 72 s (18 atoms, 208 k-points) to 24 min (144 atoms, 12 k-points, cell with vacuum) on 16 vCPUs, summing to 1.7 h.", "r²SCAN+U single point, 4 runs (spin-polarised, cell with vacuum): from 10 min (108 atoms, 49 k-points) to 41 min (144 atoms, 28 k-points) on 32 vCPUs (AMD EPYC), summing to 91 min.", "r²SCAN+U single point, 3 runs (18 atoms, spin-polarised): from 1.7 min (144 k-points) to 3.0 min (160 k-points) on 4 vCPUs (AMD EPYC), summing to 7.3 min.", "r²SCAN+U relaxation in a fixed cell, 3 runs (spin-polarised, cell with vacuum): from 5.7 min (90 atoms, 6 k-points, 7 steps) to 21 min (144 atoms, 15 k-points, 7 steps) on 16 vCPUs (AMD EPYC), summing to 35 min.", "HSE06 single point with band energies (18 atoms, 32 k-points, bands at 2 k-points, spin-polarised): 81 s on 16 vCPUs (AMD EPYC).", "r²SCAN+U single point with band energies, 2 runs (18 atoms, bands at 1 k-point, spin-polarised): 30 s (32 k-points) and 67 s (147 k-points) on 4 vCPUs (AMD EPYC).", "HSE06 single point, with its SCF unconverged (90 atoms, 6 k-points, spin-polarised, cell with vacuum): 54 min on 32 vCPUs (Intel Xeon).", "HSE06 single point (90 atoms, 6 k-points, spin-polarised, cell with vacuum): 6.3 h on 32 vCPUs (Intel Xeon).", "r²SCAN+U single point, 2 runs (spin-polarised, cell with vacuum): 59 min (90 atoms, 49 k-points) and 61 min (144 atoms, 12 k-points) on 32 vCPUs.", "r²SCAN+U single point, 2 runs (spin-polarised, cell with vacuum): 19 min (90 atoms, 16 k-points) and 37 min (54 atoms, 100 k-points) on 16 vCPUs (AMD EPYC).", "Together these used 399 vCPU-hours.", "These runs were for 6 cuts of its faces together."]}}